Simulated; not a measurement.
{"formula": "FeF4", "space_group": "P2_12_12_1", "property": "magnetic ordering temperature, exchange couplings and magnons", "method": {"name": "r²SCAN+U (U = 2.5 eV on Fe) fit to collinear orders' energies, with a classical Monte Carlo", "program": "The DFT code and UppASD 6.0.2", "known_error": "On oxides and fluorides with a U it was mostly too low, and came within a quarter of the measured ordering temperature for 7 of 9 in our first test but only 1 of 11 in a second, where it gave 0.1 to 2 times the measured one, and it was far too high for a ferromagnetic iodide."}, "notes": ["The couplings are from the energies of collinear orders, with the relaxed crystal held. 23 runs were made, in cells of up to 40 atoms. The k-meshes have 24 to 36 points.", "The Curie–Weiss temperature is much rougher than an ordering temperature, and can have the wrong sign where couplings compete.", "A coupling's neighbours are the number of such pairs that an atom of its first site has, on average.", "With the same couplings, quantum spins S would have mean-field and Curie–Weiss temperatures (S + 1)/S times as large as these classical ones.", "With a U the couplings and magnons may still be too strong. Classical spins order too low, which can hide that in the temperature.", "The remaining notes are on the crystal's structure and ground state.", "In our tests on five chlorides and bromides, the gap in r²SCAN with a U was up to 1.5 eV too narrow. We have tested no fluoride, whose gap may be several eV too narrow.", "r²SCAN+U can choose the wrong magnetic order, or give one to a crystal that really has none."], "caution": "Some of these results are doubtful; see the notes after them.", "values": {"curie_temperature_K": 81, "mean_field_temperature_K": 131, "curie_weiss_temperature_K": 131, "model_keeps_the_order": true, "magnon_bandwidth_meV": 34, "spin_wave_stiffness_meV_Å2": 33, "exchange_stiffness_pJ_per_m": 0.86, "mean_spins_with_what_they_induce_μB": {"Fe": 4.0}, "chief_couplings": [{"pair": "Fe–Fe", "distance_Å": 3.7, "neighbours": 2, "J_meV": 6.2}, {"pair": "Fe–Fe", "distance_Å": 3.8, "neighbours": 2, "J_meV": 10.4}, {"pair": "Fe–Fe", "distance_Å": 4.86, "neighbours": 2, "J_meV": -0.7}, {"pair": "Fe–Fe", "distance_Å": 4.88, "neighbours": 2, "J_meV": 0.14}, {"pair": "Fe–Fe", "distance_Å": 5.04, "neighbours": 2, "J_meV": 0.14}, {"pair": "Fe–Fe", "distance_Å": 5.32, "neighbours": 2, "J_meV": 0.14}, {"pair": "Fe–Fe", "distance_Å": 5.34, "neighbours": 2, "J_meV": 0.21}, {"pair": "Fe–Fe", "distance_Å": 6.12, "neighbours": 2, "J_meV": 0.16}, {"pair": "Fe–Fe", "distance_Å": 6.29, "neighbours": 2, "J_meV": 0.3}, {"pair": "Fe–Fe", "distance_Å": 7.32, "neighbours": 2, "J_meV": -0.13}]}, "structure": {"cell": {"a": 5.037, "b": 5.341, "c": 9.136}, "sites": [["Fe", "4a", 0.1577, 0.1281, 0.1305], ["F", "4a", 0.0672, 0.8835, 0.7406], ["F", "4a", 0.049, 0.4129, 0.2239], ["F", "4a", 0.1411, 0.6551, 0.4829], ["F", "4a", 0.2504, 0.1363, 0.5371]], "relaxed_in": "r²SCAN+U (U = 2.5 eV on Fe)", "starting_structure": "a calculated one from the Open Quantum Materials Database"}, "ground_state": {"method": "r²SCAN+U", "program": "dft", "energy_above_hull_meV_per_atom": 39, "magnetic_order": "ferromagnetic"}, "notes_on_the_results": {"notes": ["They are fitted to E = −Σ J e·e over pairs of unit vectors, so a positive J favours parallel spins. There are 12 couplings, out to 7.3 Å, which take in those of longer bonds. Of the couplings, 2 are too small to tell from none, and taken as none. The fit has no separate term for one bond within that reach, at 7.34 Å, so its coupling is either missing or taken in by others. The fit misses the energies by 0.15 meV per spin, where those energies span 34 meV per spin. With only 7 of the couplings it misses by 0.43, so the others may be standing in for something else, and the results are rough.", "All of one atom's couplings add up to: Fe +33.8 meV.", "In the model this order is stable against every small turn, so no spiral, canting or other order lies lower.", "The magnons are from linear spin-wave theory without anisotropy. Their stiffness is the geometric mean of three principal values that run from 23 to 41 meV Å².", "The remaining notes are on the crystal's structure and ground state.", "The crystal's relaxation moved far from the starting structure.", "Another structure of this formula, one built by analogy with a form of RuF₄, in space group P2_1/c, lies 9 meV per atom below the crystal."]}, "run_times": {"this_property": ["r²SCAN+U single point, 4 runs (20 atoms, 36 k-points, spin-polarised): 33 to 35 s each on 4 vCPUs (Intel Xeon), summing to 2.2 min.", "r²SCAN+U single point, 19 runs (40 atoms, spin-polarised): from 12 s (24 k-points) to 53 s (3×3×3 k-mesh) on 16 vCPUs, summing to 8.3 min.", "UppASD, classical Heisenberg Monte Carlo temperature scan with the model's ground state and spin waves (4 spins and 40 couplings per cell, supercells of some thousands of spins): 21 s on 16 vCPUs (AMD EPYC).", "Together these used 2.5 vCPU-hours."]}}